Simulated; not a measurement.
{"formula": "ScAgAl", "space_group": "P-6m2", "property": "electric field gradients and quadrupole couplings", "method": {"name": "r²SCAN", "program": "dft", "known_error": "In our tests on 74 crystals, none a known magnet or with a U, 83 quadrupole couplings lay typically 10% from the measured ones, but small ones can be far off, and in four salts with nearly degenerate d orbitals Fe's Mössbauer splittings were mostly 1.6 to 3 times too large."}, "notes": ["The gradients are for atoms at rest. Vzz is the tensor's principal value of largest size. A coupling is the size of eQVzz/h, for the isotope's tabulated quadrupole moment Q (Stone, IAEA, INDC(NDS)-0833, 2021).", "The gradients are those of the magnetic state, whose order, uneven filling of the orbitals or slight distortion can give a site a gradient or an asymmetry that the structure's symmetry forbids. Where it makes a site's atoms differ, the largest is given. An NQR line leaves out the hyperfine field of that order, which would split it."], "caution": "Some of these results are doubtful; see the notes after them.", "values": {"sites": {"Sc": {"Vzz_1e21_V_per_m2": -2.29, "asymmetry": 0.0, "isotope": "45Sc", "quadrupole_coupling_size_MHz": 12.2, "highest_NQR_line_MHz": 2.61}, "Ag": {"Vzz_1e21_V_per_m2": 12.1, "asymmetry": 0.0}, "Al": {"Vzz_1e21_V_per_m2": 2.9, "asymmetry": 0.0, "Vzz_axis": "along c", "isotope": "27Al", "quadrupole_coupling_size_MHz": 10.3, "highest_NQR_line_MHz": 3.08}}}, "structure": {"cell": {"a": 4.52, "c": 3.183}, "sites": [["Sc", "1a", 0, 0, 0], ["Ag", "1d", "1/3", "2/3", 0.5], ["Al", "1f", "2/3", "1/3", 0.5]], "relaxed_in": "r²SCAN", "starting_structure": "a calculated one from the Alexandria database"}, "ground_state": {"method": "r²SCAN", "program": "dft", "energy_above_hull_meV_per_atom": 23, "magnetic_order": "ferromagnetic"}, "notes_on_the_results": {"notes": ["By Löwdin's projections, Al's p orbital along the axis of Vzz holds 0.78 electrons, and the two across it 1.03 each on average. These counts move charge from anions to cations, so they compare only between sites with like neighbours, and to about 0.03 electron. In our tests such counts followed large changes of a gradient, but not always those of about 10%.", "At Sc and Ag, a coarser mesh of k-points may change the gradient by up to a quarter, or by 0.04 × 10²¹ V/m² where it is small.", "The remaining notes are on the crystal's structure and ground state.", "Learned potentials relaxed some other structures of this formula and put them higher, and DFT didn't calculate them, so one may still be lower.", "DFT often gives a metal weak moments that the real one lacks, so this one's may not be real."]}, "run_times": {"this_property": ["r²SCAN single point with electric field gradients (3 atoms, 21,875 k-points, spin-polarised): 54 s on 16 vCPUs (AMD EPYC).", "r²SCAN single point with electric field gradients (3 atoms, 8,424 k-points, spin-polarised): 2.0 min on 4 vCPUs (AMD EPYC).", "r²SCAN single point (3 atoms, 4,725 k-points, spin-polarised): 66 s on 4 vCPUs (AMD EPYC).", "Together these used 27 vCPU-minutes."]}}